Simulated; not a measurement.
{"formula": "Ag3Sn", "space_group": "Pmmn", "property": "dilute substitutional solute", "of": {"solute": "Se"}, "method": {"name": "r²SCAN supercell, relaxed in a fixed cell and corrected for its strain", "program": "dft", "known_error": "In pure non-magnetic metals, plain r²SCAN missed 22 measured heats of solution by 0.13 eV on average and up to 0.5, 32 changes of volume by 0.6 Å³ and up to 3.8, with transition metals' the worst, and 18 bindings with a vacancy by 0.07 eV and up to 0.2, and all three heats at saturation were 0.3 to 0.7 eV too high; no compound was checked."}, "notes": ["One atom of Se took the place of one of Sn or Ag in a supercell of 48 atoms that repeats every 9.3 Å, and the atoms were relaxed in the fixed cell. Each of three unlike sites was calculated.", "No site between the atoms was calculated. Each relaxation kept its starting symmetry, so a lower form with less would have been missed. Zero-point motion and the entropy of vibrations are left out.", "An element's sites are numbered in the order in which the structure lists them.", "The values leave out spin–orbit coupling.", "The remaining notes are on the crystal's structure and ground state.", "r²SCAN puts grey tin, the reference for Sn, about 0.1 eV per atom too far below white tin, the metal (against the real difference in Mehl et al., arXiv:2010.07168). So a metal's formation energy can be about 0.1 eV too high for each Sn atom, as our fit to measured intermetallics also finds, with a wide scatter. That changes its energy above the hull only where elemental Sn is a competing phase."], "values": {"replaces": "Sn", "heat_of_solution_from_its_element_eV": 0.01, "chemical_potential_of_the_replaced_atom_for_that_heat_from_its_element_eV": 0.0, "heat_of_solution_at_saturation_eV": 0.92, "change_of_volume_Å3_per_solute_atom": -0.7}, "structure": {"origin_choice": 2, "cell": {"a": 4.801, "b": 6.005, "c": 5.219}, "sites": [["Ag", "2a", 0.25, 0.25, 0.1731], ["Ag", "4e", 0.25, 0.0004, 0.6623], ["Sn", "2b", 0.25, 0.75, 0.1679]], "relaxed_in": "r²SCAN", "starting_structure": "a measured one from the Crystallography Open Database"}, "ground_state": {"method": "r²SCAN", "program": "dft", "energy_above_hull_meV_per_atom": 19, "magnetic_order": "none"}, "notes_on_the_results": {"notes": ["Its heat of solution on Sn is 0.01 eV, counted from trigonal Se (space group P3_121). That is for the growth of the host that favours the solute most, with a chemical potential, counted from the element at 0 K, of 0.00 eV for Sn, in equilibrium with elemental Ag. It would be 0.70 eV on Ag1 and 0.82 eV on Ag2, in the growth that favours each. At saturation the heat on Sn is 0.92 eV, with chemical potentials, counted from the elements at 0 K, of −0.91 eV for Se and 0.00 eV for Sn, in equilibrium with elemental Ag and solid SnSe from the Materials Project. The higher that is, the less dissolves.", "Relaxing moves the nearest atoms: 12 Ag by 0.02 Å outwards on average. By the cell's stress and the host's bulk modulus, each atom of Se would shrink the crystal by 0.7 Å³, or 4% of a mean atom's volume. No moment was put on the solute."]}, "run_times": {"this_property": ["Choice of a supercell: 3 s on 16 vCPUs (Intel Xeon).", "r²SCAN single point, 9 runs: from 12 s (8 atoms, 1,134 k-points) to 5.8 min (48 atoms, 189 k-points) on 16 vCPUs (AMD EPYC), summing to 17 min.", "r²SCAN relaxation in a fixed cell, 6 runs (48 atoms, 18 k-points): from 40 s (4 steps) to 80 s (6 steps) on 16 vCPUs (AMD EPYC), summing to 5.7 min.", "Together these used 5.9 vCPU-hours.", "Its runs, timed or not, include those on the perfect crystal, but not any shared ones behind its elements' energies and its competing phases."]}}